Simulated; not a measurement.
{"formula": "Hf4AuGeN2", "space_group": "P-6m2", "property": "optical response and colour of a metal", "method": {"name": "r²SCAN", "program": "dft", "known_error": "In our tests on 21 metals, its reflectance near 633 nm missed the measured one by 4 percentage points in the median, but by 19 to 28 in copper, TiN and AuAl₂, and in an earlier test by 38 in VN."}, "notes": ["The spectrum is that of independent particles, without local fields or spin–orbit coupling. The free electrons' damping isn't calculated, but taken as 0.1 eV. The transitions between bands are smeared by 0.1 eV, and their lifetimes, which would smooth peaks and dips, are left out.", "A reflectance is a flat surface's at normal incidence, and the colour is that of its mirror reflection in daylight. They and ε are means over polarisations. The film is free-standing and has that mean ε, and the sunlight is AM1.5G. The sphere is far smaller than the wavelength, and a value for a range is a mean over photon energy. The dip is the lowest clear local minimum from 390 to 750 nm, and its place is only rough.", "The lowest plasmon is taken as the first energy at which ε₁ rises through zero with an ε₂ under 2, or under 5 if that zero is sharp. The strongest peak of energy loss can lie far higher. Over 8 eV ε₁ often grazes zero, so the plasmon can be many eV wide, and another zero could have counted. Its energy hasn't been tested against measurement."], "values": {"unscreened_plasma_energy_of_free_electrons_eV": 3.78, "least_unscreened_plasma_energy_over_polarisations_eV": 2.14, "polarisation_of_plasmon_and_onset": "across c", "lowest_plasmon_eV": 15.6, "interband_onset_eV": null, "reflectance_percent": {"450 nm": 57, "550 nm": 51, "633 nm": 58, "650 nm": 60}, "permittivity_at_633_nm": {"ε1": -4.8, "ε2": 19}, "dip_in_reflectance": {"wavelength_nm": 390, "reflectance_percent": 45}, "interband_ε2": {"0.5 eV": 68, "0.75 eV": 53, "1 eV": 43, "1.25 eV": 40, "1.5 eV": 32, "2 eV": 18, "3 eV": 10, "5 eV": 6.1}, "plasmonic_quality_−ε1/ε2_at_633_nm": 0.26, "colour_CIELAB": {"L*": 78, "a*": 5, "b*": -2, "C*": 5}, "sunlight_absorbed_by_an_opaque_piece_percent": 39, "daylight_through_a_10_nm_film_percent": 25, "width_of_hyperbolic_range_eV": 0.0, "absorption_of_a_small_sphere_in_water_um2_per_um3": {"400 to 700 nm": 17, "700 to 1350 nm": 4.1}, "mean_interband_ε2_from_800_to_2500_nm": 46}, "structure": {"cell": {"a": 3.244, "c": 13.61}, "sites": [["Hf", "2g", 0, 0, 0.3462], ["Hf", "2h", "1/3", "2/3", 0.1625], ["Au", "1a", 0, 0, 0], ["Ge", "1d", "1/3", "2/3", 0.5], ["N", "2i", "2/3", "1/3", 0.2522]], "relaxed_in": "r²SCAN", "starting_structure": "a calculated one from the Open Quantum Materials Database"}, "ground_state": {"method": "r²SCAN", "program": "dft", "energy_above_hull_meV_per_atom": 116, "magnetic_order": "none"}, "notes_on_the_results": {"notes": ["The free electrons' plasma energy is 3.78 eV (4.4 across c and 2.1 along c). The plasmon is given for light polarised across c, where the crystal conducts best. That polarisation's ε₁ first rises through zero at 4.79 eV, but with an ε₂ of 4.8 that is too damped to count as a plasmon. With such a loss a zero counts only if its width is under a fifth of its energy, and this one's width is 1.25 eV. The lowest zero that is sharp, or has little loss, is the plasmon at 15.60 eV. By axis, the lowest plasmons are: none under 8 eV (a zero at 4.79 eV is too damped) across c and 4.58 eV (a zero at 0.19 eV is too damped) along c.", "Up to 8 eV, the mean ε₂ of the transitions between bands has local peaks of 67 at 0.5 eV and 12 at 3.4 eV. For light polarised across c, the ε₂ of the transitions between bands is already over 1 at 0.3 eV, the lowest energy that is looked at, so no onset is given. A clear window, in which it stays under 1 just above the plasmon, is looked for only where the plasmon lies under 5 eV.", "At 633 nm, by axis, ε is −7.4 + 19i across c and 0.43 + 19i along c. Depending on the polarisation, it reflects 62% across c and 52% along c, a contrast of 9 points by the unrounded values.", "Between 0.5 and 5 eV, a small sphere of it in water absorbs with its most prominent peak at 4.44 eV, where its cross-section for each volume is 81 μm² per μm³ and ε is −2.2 + 4.5i. The sphere's plasmon needs ε₁ near −3.5 and a small ε₂.", "From 0.61 eV to 2.63 eV, ε₁ is negative for one polarisation and positive for another, and that is the widest of several such stretches. But to count as hyperbolic it has to be larger in size than ε₂ in both, and no such range is 0.05 eV wide. Within that stretch it comes nearest at 1.43 eV, where ε is −16 + 39i across c and 11 + 29i along c."]}, "run_times": {"this_property": ["r²SCAN single point with independent-particle optics (8 atoms, 676 k-points, 133 bands, k·p interpolation between the k-points): 76 s on 4 vCPUs (Intel Xeon)."]}}